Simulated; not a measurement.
{"formula": "TiNbSnN", "space_group": "P-6m2", "property": "relaxed structure and formation energy", "method": {"name": "r²SCAN", "program": "dft", "known_error": "On compounds other than oxides and halides in our tests, it missed measured formation enthalpies by 0.06 eV per atom and volumes by 1.6% on average. Its competing phases and elements may have used any of our builds. Put on one zero, their energies agreed within 0.13 meV per atom in nine of ten, but about one magnetic run in fifty ended in another state."}, "notes": ["A learned potential took the relaxation's first steps, and DFT finished it. No distortion of lower symmetry was looked for, except any that an order of spins or orbitals brings, so the crystal may be unstable against one.", "The values with spin–orbit coupling rest on a further run, with no atom moved. All the others leave it out.", "The hull is built from a list of measured and predicted phases of these elements, in the same method. Most of those were relaxed by a learned potential and then loosely by DFT, which in a few left the potential's cell as it was.", "In our tests the cohesive energies of 22 transition metals missed by 0.4 eV per atom on average, and a compound carries its elements' errors in proportion.", "The states at the Fermi level are averaged over about 0.1 eV.", "A label such as Sn1 counts that element's sites, in the structure's order.", "Our list of phases has no other structure of this formula, so none was compared."], "values": {"formation_energy_eV_per_atom": -0.924, "energy_above_hull_meV_per_atom": 132, "cohesive_energy_eV_per_atom": 5.72, "band_gap_eV": 0.0, "states_at_fermi_level_per_eV_per_atom": 0.43, "unenhanced_sommerfeld_coefficient_mJ_per_K2_per_mol_of_atoms": 1.01, "density_g_per_cm3": 7.58, "volume_Å3_per_atom": 14.98, "magnetic_order": "none", "formation_energy_with_spin_orbit_eV_per_atom": -0.924, "band_gap_with_spin_orbit_eV": 0.0, "states_at_fermi_level_with_spin_orbit_per_eV_per_atom": 0.43, "dimensions_of_bonding": 3, "is_polar": false, "nearest_neighbours_Å": {"Ti–N": 2.08, "Nb–N": 2.21, "Ti–Sn": 2.95, "Nb–Sn": 2.96}, "neighbours": {"Ti": "3 N at 2.08 Å, 3 Nb at 2.85 Å, 3 Sn at 2.95 Å and 6 Ti at 3.19 Å", "Nb": "3 N at 2.21 Å, 3 Ti at 2.85 Å, 3 Sn at 2.96 Å and 6 Nb at 3.19 Å", "Sn1": "6 Nb at 2.96 Å and 6 Sn at 3.19 Å [anticuboctahedron]", "Sn2": "6 Ti at 2.95 Å and 6 Sn at 3.19 Å [anticuboctahedron]", "N": "3 Ti at 2.08 Å and 3 Nb at 2.21 Å [NTi₃Nb₃ octahedron, angles 83 to 100°]"}, "lowest_mixture_of_other_formulas": [{"formula": "TiN", "space_group": "Fm-3m", "share_of_atoms": 0.5, "formation_energy_eV_per_atom": -1.943, "structure_is_from": "the Materials Project"}, {"formula": "Nb6Sn5", "space_group": "Immm", "share_of_atoms": 0.393, "formation_energy_eV_per_atom": -0.183, "structure_is_from": "the Materials Project"}, {"formula": "NbSn2", "space_group": "Fddd", "share_of_atoms": 0.107, "formation_energy_eV_per_atom": -0.114, "structure_is_from": "the Materials Project"}], "energy_above_that_mixture_meV_per_atom": 132}, "structure": {"cell": {"a": 3.188, "c": 13.621}, "sites": [["Ti", "2g", 0, 0, 0.3305], ["Nb", "2h", "1/3", "2/3", 0.1705], ["Sn", "1a", 0, 0, 0], ["Sn", "1d", "1/3", "2/3", 0.5], ["N", "2i", "2/3", "1/3", 0.2598]], "relaxed_in": "r²SCAN", "before_relaxation": {"source": "a calculated one from the Open Quantum Materials Database", "space_group": "P-6m2", "cell": {"a": 3.202, "c": 13.663}, "sites": [["Ti", "2g", 0, 0, 0.3307], ["Nb", "2h", "1/3", "2/3", 0.1703], ["Sn", "1a", 0, 0, 0], ["Sn", "1d", "1/3", "2/3", 0.5], ["N", "2i", "2/3", "1/3", 0.2589]]}}, "notes_on_the_results": {"notes": ["Through its 3 N, Ti shares edges with 3 Nb, and corners with 6 Ti (Ti–N–Ti 100°) and 3 Nb. Through its 3 N, Nb shares edges with 3 Ti, and corners with 3 Ti and 6 Nb (Nb–N–Nb 93°). That count leaves out Sn.", "The formation energy is relative to ω-Ti (lower in r²SCAN than its usual form), bcc Nb, grey Sn and N₂ molecules.", "No lower state came from starting with parallel or opposed spins."]}, "run_times": {"relaxation_and_ground_state": ["The learned potential PET-MAD, first guess at the structure, which DFT may not use (8 atoms): 9 s on 4 vCPUs (AMD EPYC).", "r²SCAN single point, 11 runs: from 10 s (8 atoms, 363 k-points, light settings) to 1.9 min (16 atoms, 242 k-points, spin-polarised, light settings) on 4 vCPUs (Intel Xeon), summing to 6.0 min.", "r²SCAN single point, 2 runs (16 atoms, spin-polarised, light settings): 15 s (288 k-points) and 23 s (216 k-points) on 16 vCPUs.", "r²SCAN relaxation (8 atoms, 432 k-points, 6 steps): 30 s on 4 vCPUs (Intel Xeon).", "r²SCAN relaxation (8 atoms, 1,024 k-points, 4 steps): 12 s on 16 vCPUs (Intel Xeon).", "r²SCAN single point with band energies (8 atoms, 432 k-points, bands at 164 k-points): 34 s on 4 vCPUs (Intel Xeon).", "r²SCAN single point with density of states (8 atoms, 243 k-points, 1,944-point k-mesh for the density of states): 23 s on 4 vCPUs (Intel Xeon).", "r²SCAN+SOC single point with density of states (8 atoms, 243 k-points, 1,944-point k-mesh for the density of states): 10 s on 16 vCPUs (AMD EPYC).", "Together these used 46 vCPU-minutes."]}}